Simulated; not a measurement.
{"formula": "ScZn4", "space_group": "I4/mmm", "property": "Bader charges", "method": {"name": "r²SCAN, with Bader's analysis of the density", "program": "our DFT code", "known_error": "In our tests on over 100 crystals, our DFT code's and VASP's mean charges of an element differed by 0.01 e in the median, and by about 0.3 e at most, in perchlorates, where our DFT code's match a calculation with all the electrons."}, "notes": ["Sites are numbered by element in the order of the structure's list, and are given only where an element's atoms differ by 0.05 e or more.", "A Bader charge is not an oxidation state: in a salt it's usually smaller, and in an alloy it also counts how the atoms share the space.", "Our own script averages the atoms' charges, and gives any maximum of the density on a bond between two like atoms of a non-metal or metalloid to those atoms.", "Electrons between the atoms, as in an electride, count as an atom's unless the density has a maximum there."], "values": {"mean_charges_e": {"Sc": 1.56, "Zn": -0.39}, "charges_of_unlike_sites_e": {"Zn1": -0.16, "Zn2": -0.62}, "mean_basin_volumes_Å3": {"Sc": 12.7, "Zn": 17.3}}, "structure": {"cell": {"a": 3.829, "c": 11.162}, "sites": [["Sc", "2a", 0, 0, 0], ["Zn", "4d", 0, 0.5, 0.25], ["Zn", "4e", 0, 0, 0.3942]], "relaxed_in": "r²SCAN", "starting_structure": "a calculated one from the Alexandria database"}, "ground_state": {"method": "r²SCAN", "program": "our DFT code", "energy_above_hull_meV_per_atom": 69, "magnetic_order": "none"}, "run_times": {"this_property": ["Our DFT code, r²SCAN single point with Bader charges (5 atoms, 1,125 k-points): 9 s on 4 vCPUs (AMD EPYC)."]}}